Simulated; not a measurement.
{"formula": "SrCaFeNbO6", "space_group": "F-43m", "property": "relaxed structure and formation energy", "method": {"name": "r²SCAN+U (U = 2.5 eV on Fe)", "program": "dft", "known_error": "On oxides and halides with a U in our tests, it missed measured formation enthalpies by 0.03 eV per atom and volumes by 1% on average. Its competing phases and elements may have used any of our builds. Put on one zero, their energies agreed within 0.13 meV per atom in nine of ten, but about one magnetic run in fifty ended in another state."}, "notes": ["A learned potential took the relaxation's first steps, and DFT finished it. No distortion of lower symmetry was looked for, except any that an order of spins or orbitals brings, so the crystal may be unstable against one.", "The hull is built from a list of measured and predicted phases of these elements, in the same method. Most of those were relaxed by a learned potential and then loosely by DFT, which in a few left the potential's cell as it was.", "The energies of the metals with a U, and of O₂, F₂ and Cl₂, each have a shift that is fitted to measured formation enthalpies.", "Our list of phases has no other structure of this formula, so none was compared.", "The relaxed crystal is itself among the listed phases, one from the Materials Project.", "Its gap is called direct or indirect in the zone of the magnetic cell, which is twice as large as the crystal's primitive cell and folds its bands.", "In our tests on oxides, the gap in r²SCAN with a U missed measured ones by 0.5 eV on average, and was about as often too wide as too narrow.", "r²SCAN+U can choose the wrong magnetic order, or give one to a crystal that really has none."], "structure": {"cell": {"a": 7.909}, "sites": [["Sr", "4a", 0, 0, 0], ["Ca", "4b", 0.5, 0.5, 0.5], ["Fe", "4c", 0.25, 0.25, 0.25], ["Nb", "4d", 0.75, 0.75, 0.75], ["O", "24g", 0.5013, 0.25, 0.25]], "relaxed_in": "r²SCAN+U (U = 2.5 eV on Fe)", "before_relaxation": {"source": "a calculated one from the Materials Project", "space_group": "F-43m", "cell": {"a": 8.004}, "sites": [["Sr", "4a", 0, 0, 0], ["Ca", "4b", 0.5, 0.5, 0.5], ["Fe", "4c", 0.25, 0.25, 0.25], ["Nb", "4d", 0.75, 0.75, 0.75], ["O", "24g", 0.5003, 0.25, 0.25]]}}, "values": {"formation_energy_eV_per_atom": -2.887, "energy_above_hull_meV_per_atom": 59, "band_gap_eV": 2.59, "gap_is_direct": false, "least_direct_gap_eV": 2.64, "density_g_per_cm3": 5.0, "volume_Å3_per_atom": 12.37, "magnetic_order": "antiferromagnetic", "kind_of_order_is_decided_in_this_method": true, "net_moment_μB_per_formula_unit": 0.0, "dimensions_of_bonding": 3, "is_polar": false, "nearest_neighbours_Å": {"Nb–O": 1.97, "Fe–O": 1.99, "Ca–O": 2.8, "Sr–O": 2.8}, "neighbours": {"Sr": "12 O at 2.80 Å [SrO₁₂ cuboctahedron]", "Ca": "12 O at 2.80 Å [CaO₁₂ cuboctahedron]", "Fe": "6 O at 1.99 Å [FeO₆ octahedron]", "Nb": "6 O at 1.97 Å [NbO₆ octahedron]", "O": "1 Nb at 1.97 Å, 1 Fe at 1.99 Å (Nb–O–Fe 180°), 2 Ca at 2.80 Å and 2 Sr at 2.80 Å"}, "shortest_distances_of_other_pairs_Å": {"Sr–Fe": 3.42, "Sr–Nb": 3.42, "Ca–Fe": 3.42, "Ca–Nb": 3.42, "Sr–Ca": 3.95, "Fe–Nb": 3.95}, "lowest_mixture_of_other_formulas": [{"formula": "Ca2FeNbO6", "space_group": "P2_1/c", "share_of_atoms": 0.5, "formation_energy_eV_per_atom": -2.944, "structure_is_from": "Alexandria"}, {"formula": "Sr2FeNbO6", "space_group": "I4/m", "share_of_atoms": 0.5, "formation_energy_eV_per_atom": -2.947, "structure_is_from": "OQMD"}], "energy_above_that_mixture_meV_per_atom": 59}, "notes_on_the_results": {"notes": ["Through its 12 O, Sr shares faces with 6 Ca, 4 Fe and 4 Nb, and corners with 12 Sr. Through its 12 O, Ca shares faces with 6 Sr, 4 Fe and 4 Nb, and corners with 12 Ca. Through its 6 O, Fe shares faces with 4 Sr and 4 Ca, and corners with 6 Nb. Through its 6 O, Nb shares faces with 4 Sr and 4 Ca, and corners with 6 Fe.", "The formation energy is relative to fcc Sr (ferromagnetic in r²SCAN, unlike the real metal; the moments lower that metal by about 8 meV per Sr atom), fcc Ca, Fe's fitted energy, bcc Nb and O₂'s fitted energy.", "Occupations of the d shells' natural orbitals, out of 1 for each spin, with U = 2.5 eV on Fe: Fe, majority 1.00 × 3, 0.99 × 2 and minority 0.25 × 2, 0.10 × 3."]}, "run_times": {"relaxation_and_ground_state": ["The learned potential PET-OMat, first guess at the structure, which DFT may not use (10 atoms): 12 s on 4 vCPUs (AMD EPYC).", "r²SCAN+U single point, 5 runs (spin-polarised): from 8 s (10 atoms, 4×4×4 k-mesh, light settings) to 16 s (20 atoms, 32 k-points, light settings) on 4 vCPUs (AMD EPYC), summing to 60 s.", "r²SCAN+U single point (20 atoms, 196 k-points, spin-polarised): 22 s on 16 vCPUs (AMD EPYC).", "r²SCAN+U relaxation (10 atoms, 4×4×4 k-mesh, spin-polarised, 5 steps): 16 s on 4 vCPUs (AMD EPYC).", "r²SCAN+U single point, 2 runs (10 atoms, 4×4×4 k-mesh): 4 s (light settings) and 10 s (spin-polarised) on 4 vCPUs (AMD EPYC).", "r²SCAN+U single point with band energies, 2 runs (20 atoms, 196 k-points, spin-polarised): 22 s (bands at 20 k-points) and 30 s (bands at 35 k-points) on 16 vCPUs (AMD EPYC).", "Together these used 27 vCPU-minutes."]}}